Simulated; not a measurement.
{"compound": "Cu(C9H15N2)2", "formula": "C18H30CuN4", "g_per_mol": 366.0, "ligands_with_charges_guessed_from_their_bond_lengths": {"C9H15N2": "CCN=C(C)C=C1CCC[N-]1, bound by 2 N"}, "crystal": "The start is a measured structure (at 293 K, Park and Marshall, 2005, doi:10.1021/ja051158s; COD 4119099). As it's used here, it's in C2/c and is made of molecules, with 2 C18H30CuN4 in a primitive cell.", "method": "Plane-wave PAW DFT in VASP 6.6.1, at 520 eV, without spin–orbit coupling. rev-vdW-DF2 relaxed the crystal, with its cell and in its starting symmetry unless a mode at Γ proved clearly unstable, and the free molecule. r²SCAN-D4, r²SCAN+rVV10 and, in all but the dearest crystals, PBE0-D4 are single points on those structures. The compound is taken to stay this crystal and to evaporate whole: melting, other crystal forms, the loss of a ligand and decomposition weren't calculated, so a value doesn't show that it can be sublimed. Each molecule is in a cube that keeps it over 9 Å from its images, with a dipole correction. The crystal's k-mesh is 2×2×1 for its energies, in a primitive cell of 7.9×7.9×17.2 Å, and repeats over at least 10.5 Å for its relaxation. PBE0's exact exchange is cut off at 7 Å in both phases. No larger or smaller molecule was tried in the vapour. Every method shares rev-vdW-DF2's harmonic vibrations. The crystal has no thermal expansion or disorder, which overstates the entropy of sublimation and the pressure. The gas is ideal, with one conformer and any mirror image. Above its melting point the real pressure is the liquid's, which is lower. The vibrations come from finite differences, of 0.007 Å in the gas and 0.015 Å in the crystal, in a cell of 318 atoms at one k-point, with Phonopy and no dipole–dipole correction. Imaginary modes count as real, and none as under 8 cm⁻¹. By our own approximation, each group that can turn has a weak further spring, so that its entropy tends to a free rotor's and doesn't grow without limit.", "known_errors": ["In a check against measurements, rev-vdW-DF2 met our marks for enthalpies and temperatures, but missed our mark for changes between like compounds. They're mostly halides, carbonyls, cyclopentadienyls and β-diketonates, with no amide or alkoxide. Some vibrations, single points and gases' shapes were redone after its first scores.", "On 69 measured crystals the enthalpy's mean error was 13% in rev-vdW-DF2, 13% in r²SCAN-D4, 19% in r²SCAN+rVV10 and 11% in PBE0-D4, with biases of +8%, +3%, +17% and +3%. Part of that is the measurements', as two of one compound differ by 13% on average, in the 39 that have several. In rev-vdW-DF2 the change between 92 like pairs was off by 14 kJ/mol (81% of its mean size), with the right sign in 40 of the 53 changes of 10 kJ/mol or more.", "On 29, the kelvins at which a measured pressure is reached were off by 8%, 12%, 8% and 12%, in that order of methods, and the pressures by a mean 1.0, 1.6, 1.0 and 1.7 powers of ten. For the 16 metal-organics, hypothetical packings included, log10 of the calculated pressure over the measured one averaged +1.2, +1.9, +0.1 and +2.4, and 9 M(acac)3's entropies of sublimation were 12 to 20% too high, which r²SCAN+rVV10's high enthalpies offset.", "Hypothetical packings were off by 24% in 25 enthalpies and 15% in 6 temperatures, in rev-vdW-DF2. The worst temperature, ZrBr4's, was off by -44%.", "A second DFT program, our DFT code, repeated 44 early crystals' static energies on the same structures. It differed by a mean 1.5% in r²SCAN+rVV10, but was always lower in rev-vdW-DF2: by 4 to 7% for compounds with carbon, and by up to 18% for halides.", "In small crystals, 680 eV (six tested) or finer grids (five) moved the static energies by 0.6% at most. Another 3 Å on the least vacuum and the mesh's least repeat (eleven) moved them by up to 0.3%, or 2% in SbI3. A larger cell for the vibrations moved six crystals' entropies by up to 1.6%, and their lowest optical modes by up to 7%, but in 39 whose first cell had forces of over 0.04 eV/Å it moved the entropy by up to 6%, and in 17 of those a low mode by 10 to 58%. ", "For a random 30 early molecules of over 35 atoms, a longer search of the gas's shapes, from another seed, gained at most 0.6 kJ/mol (0.3% of the static energy). "], "spin": {"net_unpaired_electrons": "1", "about": "The lowest that was found in r²SCAN, for the molecule in its starting shape. It's held in both phases, with the crystal's molecules parallel.", "others_in_kJ_per_mol_above_it": {"3": 254}}, "sublimation": [{"change": "Cu(C9H15N2)2, crystal → Cu(C9H15N2)2, gas", "static_energy_kJ_per_mol": {"rev-vdW-DF2": 140.0, "r²SCAN-D4": 127.2, "r²SCAN+rVV10": 143.2, "PBE0-D4": 121.9, "range": "21.3 kJ/mol, 16% of their mean size"}, "enthalpy_at_298_K_kJ_per_mol": {"rev-vdW-DF2": 136.2, "r²SCAN-D4": 123.4, "r²SCAN+rVV10": 139.4, "PBE0-D4": 118.1, "range": "21.3 kJ/mol, 16% of their mean size"}, "entropy_at_298_K_and_1_bar_J_per_mol_K": 259, "zero_point_change_kJ_per_mol": -3.1}], "vapour_pressure_over_the_crystal": {"°C": [25, 125, 175, 225], "log10_Pa": {"r²SCAN-D4": [-3.1, 2.3, 5.5], "r²SCAN+rVV10": [-5.9, 0.2, 2.2, 3.8], "PBE0-D4": [-2.2, 3.0, 4.7, 6.0]}, "K_at_which_it_is_133_Pa_(1_Torr)": {"rev-vdW-DF2": 436, "r²SCAN-D4": 394, "r²SCAN+rVV10": 446, "PBE0-D4": 377, "range": "69 K, 17% of their mean size"}}, "parts_of_the_first_static_energy_kJ_per_mol": {"parting_the_rigid_molecules_in_rev-vdW-DF2": 142.1, "their_relaxing_in_the_gas_in_rev-vdW-DF2": -2.1, "the_D4_term_of_r²SCAN-D4": 84.4, "the_D4_term_of_PBE0-D4": 135.1}, "in_rev-vdW-DF2": {"mean_bonds_Å": {"measured": {"Cu–N": 1.953}, "relaxed_crystal": {"Cu–N": 1.964}, "gas": {"Cu–N": 1.963}}, "crystal": {"density_g_per_cm3": 1.333, "short_contacts_between_molecules_Å": {"C···H": 2.64, "N···H": 2.72, "H···H": 2.28, "Cu···C": 3.98}, "lowest_optical_modes_at_Γ_cm-1": "10 28 48 49 51 54 60 60 71 74 76 79", "space_group": "C2/c", "hall_symbol": "-C 2yc", "cell_Å_and_degrees": [13.526, 8.087, 17.471, 90.0, 107.318, 90.0], "fractional_sites": "Cu 0.0000 0.2822 0.2500; N 0.6145 0.6248 0.2560; N 0.0841 0.4284 0.3323; C 0.2306 0.2400 0.3769; C 0.7012 0.6164 0.3170; C 0.1769 0.3868 0.3805; C 0.2740 0.9703 0.3256; C 0.5273 0.5521 0.1132; C 0.2217 0.5228 0.4408; C 0.0921 0.9928 0.1959; C 0.0581 0.5972 0.3508; C 0.1257 0.6272 0.4372; H 0.8042 0.7229 0.4236; H 0.2330 0.8520 0.3247; H 0.3369 0.9780 0.3823; H 0.3095 0.9634 0.2764; H 0.4486 0.5892 0.1122; H 0.0643 0.1595 0.0939; H 0.0210 0.9521 0.0691; H 0.2634 0.4739 0.5005; H 0.2780 0.5950 0.4195; H 0.0508 0.8902 0.2155; H 0.1645 0.9386 0.1904; H 0.9744 0.6091 0.3423; H 0.0782 0.6861 0.3093; H 0.1424 0.7588 0.4509; H 0.0862 0.5780 0.4795"}, "gas": {"Cu(C9H15N2)2": {"search": "The learned potential OrbMol-v2 relaxed 24 shaken starts, with any groups turned, and no other isomer tried. DFT relaxed the shape that it has in the crystal's start, and the potential's lowest. They ended within 0.3 kJ/mol.", "ligand_atoms_at_bonding_distance": "Cu has 4 N", "dipole_D_in_r²SCAN": 0.26, "symmetry_within_0.3_Å": {"symmetry_number": 2, "is_chiral": true}, "lowest_modes_cm-1": "9 26 44 53 57 58 93 95 118 125 144 144", "structure_Å": "Cu -0.003 -0.008 0.040; N 1.607 0.183 -1.100; N -1.410 0.309 -1.320; N 0.653 -1.574 0.986; N -0.848 1.088 1.406; C 2.544 -1.956 -0.498; C -2.497 2.075 -0.088; C 2.509 -0.778 -1.278; C -2.303 1.292 -1.249; C 1.706 -2.273 0.579; C -1.846 1.923 1.144; C 3.576 -0.658 -2.350; C -3.187 1.631 -2.434; C 1.270 2.640 -1.125; C -0.997 -1.955 -2.244; C 1.927 -3.497 1.452; C -2.239 2.719 2.377; C 1.658 1.394 -1.920; C -1.295 -0.487 -2.542; C 0.081 -2.179 2.197; C -0.489 1.158 2.829; C 0.579 -3.633 2.172; C -1.023 2.522 3.293; H 3.330 -2.676 -0.728; H -3.259 2.853 -0.140; H 3.134 -0.471 -3.341; H 4.167 -1.580 -2.403; H 4.267 0.174 -2.139; H -2.591 1.829 -3.339; H -3.792 2.519 -2.216; H -3.876 0.804 -2.673; H 0.235 2.585 -0.760; H 1.935 2.762 -0.255; H 1.363 3.535 -1.761; H -1.784 -2.384 -1.604; H -0.033 -2.078 -1.730; H -0.961 -2.530 -3.183; H 2.220 -4.382 0.869; H 2.746 -3.290 2.167; H -2.465 3.770 2.145; H -3.151 2.276 2.819; H 0.977 1.292 -2.790; H 2.667 1.543 -2.336; H -2.222 -0.431 -3.135; H -0.492 -0.077 -3.188; H -1.016 -2.087 2.190; H 0.452 -1.650 3.097; H 0.598 1.040 2.957; H -0.979 0.333 3.384; H 0.654 -4.081 3.173; H -0.108 -4.249 1.569; H -1.266 2.548 4.365; H -0.270 3.302 3.091"}}}, "doubts": ["Some of these results are doubtful; see the notes after them."], "notes_on_the_results": {"doubts": ["Free Cu(C9H15N2)2 has 1 mode under 15 cm⁻¹ in size. Unless it's only a group's turning, such a mode swings too far in the harmonic model, and each may overstate the pressure two to four times."]}, "run_times": ["r²SCAN single point on a molecule, to choose its spin, in VASP, 2 runs (53 atoms): 109 to 387 s each on 16 vCPUs (AMD EPYC, Intel Xeon).", "rev-vdW-DF2 relaxation of a crystal and its cell in VASP (106 atoms): 1,618 s on 16 vCPUs (AMD EPYC).", "rev-vdW-DF2 force constants of a crystal by finite differences in VASP, 20 runs (318 atoms): 2,290 to 3,556 s each on 32 vCPUs (AMD EPYC, Intel Xeon).", "phonons and free energies from the force constants, in Phonopy (106 atoms): 4 s on 4 vCPUs (Intel Xeon).", "single points on a crystal, up to r²SCAN+rVV10, in VASP (106 atoms): 871 s on 16 vCPUs (AMD EPYC).", "single points on a crystal, up to PBE0, in VASP (106 atoms): 5,139 s on 16 vCPUs (Intel Xeon).", "rev-vdW-DF2 single point on a molecule in its crystal's shape, in VASP (53 atoms): 711 s on 16 vCPUs (Intel Xeon).", "a search of a molecule's shapes, with the learned potential OrbMol-v2 (53 atoms): 142 s on 8 vCPUs (AMD EPYC).", "rev-vdW-DF2 relaxation of a molecule in VASP, 2 runs (53 atoms): 918 to 1,091 s each on 16 vCPUs (AMD EPYC).", "rev-vdW-DF2 force constants of a molecule by finite differences in VASP, 5 runs (53 atoms): 2,883 to 3,911 s each on 16 vCPUs (AMD EPYC, Intel Xeon).", "single points on a molecule, up to r²SCAN+rVV10, in VASP (53 atoms): 1,708 s on 16 vCPUs (AMD EPYC).", "single points on a molecule, up to PBE0, in VASP (53 atoms): 1,059 s on 16 vCPUs (AMD EPYC)."]}